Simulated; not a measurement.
{"material": "P6₃/mmc V₂AlC(0001) on P2₁/m MoTe₂(001)", "family": "joints between two conductors", "design": {"substrate": "MoTe2 P2_1/m", "film": "V2AlC", "fit": 1}, "method": "One abrupt interface between two stoichiometric slabs in vacuum, at 0 K, with the film strained to the substrate. Indices are on the axes of each space group's standard setting. Each crystal was relaxed beforehand in r²SCAN+rVV10 in VASP. The learned potential PET-MAD ranked its faces and endings, and with D3 chose the arrangement, and but for magnetic metals and some other magnets set the film's thinning and inner displacements and each slab's far face, which DFT holds as they are. r²SCAN+rVV10 in our DFT code (PAW, 480 eV, dipole correction) relaxed up to 6 Å on each side of the interface, and the same atoms of each slab alone, for up to three pairs of endings. The values are those of the pair with the highest work of separation less the cost of its two cuts, which is the potential's less what the bare slabs gain in DFT.", "check_against_measurements": {"summary": "The works were compared with published values for 30 pairs. The 6 pairs of solid elements, whose values rest on estimated surface energies, were 0.27 J/m² off (root mean square), but the 24 of a metal on a carbide, nitride or boride, mostly measured as liquid drops and then raised by 28% (the median by which the solid metals' calculated surface energies exceed their liquids' measured surface tensions), were 1.3 J/m² too high on average, and their differences hardly beat predicting none (1.15 against 1.26 J/m²). The work functions of 41 faces, nearly all of elements, were 0.31 eV off, and 0.11 eV too low on average. Works between other compounds, and the distance, are unchecked. About a fifth of the library was added after this comparison: most of its magnets, ordered alloys and semimetals, every crystal of over 24 atoms, and those with Pr, Nd or a noble gas.", "properties": {"work of separation": {"bar": "missed, with an error in a change of 1.18 J/m², against a bar of 0.45 and 1.44 for predicting no change", "least_change_taken_as_resolved": "1.45 J/m²"}, "contact potential": {"bar": "missed, with an error in a change of 0.41 eV, against a bar of 0.30 and 0.82 for predicting no change", "least_change_taken_as_resolved": "0.45 eV"}}}, "warnings": ["Nothing tests how far the two crystals would react in time, or whether this interface could be grown. Other faces, endings or oxygen contents can give very different values."], "caution": "Some of these results are doubtful; see the notes after them.", "substrate": {"formula": "MoTe2", "space_group": "P2_1/m", "lattice_lengths_A": [6.331, 3.497, 14.167], "face": "(001)", "cells_in_the_ending": 1, "outer_planes_before_relaxing": "Te, Te at 0.6 Å, Mo₂ at 2.1 Å", "on_the_relaxed_bare_face": "each element's outermost atom lies at a depth of 0.0 Å for Te and 2.0 Å for Mo", "bare_work_function_eV": 4.76}, "film": {"formula": "V2AlC", "space_group": "P6_3/mmc", "lattice_lengths_A": [2.88, 2.88, 13.097], "face": "(0001)", "cells_in_the_ending": 1, "outer_planes_before_relaxing": "V, C at 1.1 Å, V at 2.3 Å", "on_the_relaxed_bare_face": "each element's outermost atom lies at a depth of 0.0 Å for V, 1.1 Å for C and 4.4 Å for Al", "note": "The lattice lengths are the unstrained crystal's, and the bare levels the strained film's.", "bare_work_function_eV": 4.95}, "fit": "19 cells of V₂AlC(0001) on 6 of MoTe₂(001), with [8-1-70] along [1-30], in 132.8 Å² and 224 atoms; the film is strained by +0.9% and −3.5% in the plane and +0.8% along its normal", "values": {"work_of_separation_J_per_m2": 2.02, "shortest_distance_across_A": 2.5, "contact_potential_eV": 0.2}, "standard_errors": {"work_of_separation_J_per_m2": 0.01, "contact_potential_eV": 0.01, "shortest_distance_across_A": 0.01}, "definitions": {"work_of_separation_J_per_m2": "The energy to part the interface into two relaxed slabs, with the film still strained.", "shortest_distance_across_A": "The shortest distance between an atom of the substrate and one of the film.", "contact_potential_eV": "The film's work function less the substrate's, on the bare faces that join.", "standard_errors": "Rough allowances for tied endings, a field in a slab, charge in r²SCAN's bands or a semimetal's gap on the k-mesh. They aren't statistical, and leave out the method's own error."}, "search": ["the learned potential PET-MAD, with D3's dispersion, relaxed 64 placings of 4 pairs of endings, and has a work of separation of 2.60 J/m² for this one", "MoTe₂ ends, before relaxing and in one cell of its face, in Te, Te at 0.6 Å, Mo₂ at 2.1 Å", "V₂AlC ends, before relaxing and in one cell of its face, in V, C at 1.1 Å, V at 2.3 Å"], "other_endings": ["in the same DFT with MoTe₂ ending in another arrangement of the same planes, which ranks 0.01 J/m² behind: contact potential +0.17 eV and work of separation 2.01 J/m², with a bare work function of 4.78 eV for MoTe₂ and V–Te nearest across (its joined cell's furthest atom, of Te, moved 0.49 Å)", "another pair of endings ties with the first, in this ranking or in the potential's alone, so its values could have come first"], "bonding": "shortest distance across 2.50 Å (V–Te, the film's atom first); contacts within 1.17 times their covalent radii and 0.7 Å of both atoms' shortest: V–Te 20.3 per nm² at 2.50–3.29 Å", "structure": {"cell_A": [[10.492, 6.331, 0.0], [-10.492, 6.331, 0.0], [0.0, 0.0, 38.4]], "symbols": "Te Te Mo Mo Te Te Te Te Mo Mo Te Te Te Te Mo Mo Te Te Te Te Mo Mo Te Te Te Te Mo Mo Te Te Te Te Mo Mo Te Te Te Te Mo Mo Te Te Te Te Mo Mo Te Te Te Te Mo Mo Te Te Te Te Mo Mo Te Te Te Te Mo Mo Te Te Te Te Mo Mo Te Te Al V C V Al V C V Al V C V Al V C V Al V C V Al V C V Al V C V Al V C V Al V C V Al V C V Al V C V Al V C V Al V C V Al V C V Al V C V Al V C V Al V C V Al V C V Al V C V Al V C V Al V C V Al V C V Al V C V Al V C V Al V C V Al V C V Al V C V Al V C V Al V C V Al V C V Al V C V Al V C V Al V C V Al V C V Al V C V Al V C V Al V C V Al V C V", "substrate_atoms": 72, "positions_from_the_learned_potential_A": [[-4.37, 9.96, 7.04], [-6.12, 6.77, 7.61], [4.37, 4.3, 8.99], [-4.37, 8.34, 9.19], [6.11, 5.86, 10.54], [4.37, 2.67, 11.14], [4.36, 6.43, 14.04], [-4.38, 9.63, 14.63], [5.98, 5.74, 16.05], [-6.26, 8.19, 16.08], [4.34, 4.31, 17.8], [-4.37, 7.49, 17.91], [-0.87, 9.96, 7.04], [-2.62, 6.77, 7.61], [-2.62, 10.63, 8.99], [-0.88, 8.34, 9.19], [9.61, 5.86, 10.54], [-2.62, 9.0, 11.14], [7.88, 6.32, 14.18], [-0.79, 9.67, 14.56], [-0.71, 12.09, 16.06], [-2.47, 8.15, 16.08], [-2.58, 10.59, 17.65], [-0.88, 7.34, 18.08], [2.62, 3.63, 7.04], [-9.62, 6.77, 7.61], [0.88, 4.3, 8.99], [2.62, 2.01, 9.19], [2.62, 5.86, 10.54], [0.87, 2.67, 11.14], [0.9, 6.42, 14.12], [2.6, 3.35, 14.53], [2.69, 5.74, 16.04], [0.91, 1.84, 16.15], [0.87, 4.25, 17.74], [-7.82, 7.44, 18.07], [2.62, 9.96, 7.04], [0.87, 6.77, 7.61], [0.88, 10.63, 8.99], [2.62, 8.34, 9.19], [-7.88, 5.86, 10.54], [0.87, 9.0, 11.14], [-9.63, 6.51, 14.03], [2.56, 9.66, 14.55], [-7.95, 5.78, 15.98], [0.85, 8.12, 16.17], [0.95, 10.56, 17.74], [2.58, 7.42, 18.09], [-4.37, 3.63, 7.04], [4.37, 6.77, 7.61], [-6.12, 4.3, 8.99], [6.12, 8.34, 9.19], [-4.38, 5.86, 10.54], [4.37, 9.0, 11.14], [-6.14, 6.43, 14.07], [-4.34, 3.25, 14.61], [-4.28, 5.78, 15.91], [4.23, 8.14, 16.09], [-6.1, 4.27, 17.51], [6.11, 7.54, 17.95], [-0.87, 3.63, 7.04], [7.87, 6.77, 7.61], [-2.62, 4.3, 8.99], [-0.88, 2.01, 9.19], [-0.88, 5.86, 10.54], [-2.62, 2.67, 11.14], [-2.58, 6.48, 13.97], [-0.86, 3.3, 14.55], [-0.94, 5.75, 15.96], [-2.46, 1.78, 16.12], [-2.64, 4.24, 17.58], [-0.82, 1.11, 18.12], [5.04, 7.18, 31.36], [6.32, 8.19, 29.15], [6.5, 6.53, 28.02], [5.03, 7.2, 26.87], [6.31, 8.22, 24.71], [5.02, 7.17, 22.56], [6.52, 6.51, 21.42], [6.32, 8.17, 20.38], [-1.58, 3.85, 31.36], [-0.3, 4.86, 29.15], [-0.12, 3.2, 28.02], [-1.6, 3.87, 26.87], [-0.32, 4.89, 24.71], [-1.57, 3.89, 22.54], [-0.11, 3.21, 21.36], [-0.31, 4.84, 20.21], [-4.34, 3.52, 31.36], [-3.06, 4.53, 29.15], [-2.88, 2.86, 28.02], [-4.36, 3.54, 26.87], [-3.08, 4.56, 24.71], [-4.36, 3.56, 22.56], [-2.88, 2.87, 21.45], [-3.04, 4.49, 20.26], [3.39, 9.51, 31.36], [-5.82, 4.19, 29.15], [4.85, 8.86, 28.02], [3.37, 9.53, 26.87], [-5.84, 4.22, 24.71], [3.37, 9.54, 22.56], [4.86, 8.88, 21.44], [-5.85, 4.2, 20.25], [2.28, 6.85, 31.36], [3.56, 7.86, 29.15], [3.74, 6.2, 28.02], [2.27, 6.87, 26.87], [3.55, 7.89, 24.71], [2.27, 6.82, 22.52], [3.75, 6.18, 21.33], [3.58, 7.88, 20.37], [-0.48, 6.52, 31.36], [0.8, 7.52, 29.15], [0.98, 5.86, 28.02], [-0.49, 6.53, 26.87], [0.79, 7.55, 24.71], [-0.46, 6.51, 22.53], [0.99, 5.86, 21.29], [0.8, 7.56, 20.28], [-3.24, 6.18, 31.36], [-1.96, 7.19, 29.15], [-1.78, 5.53, 28.02], [-3.25, 6.2, 26.87], [-1.97, 7.22, 24.71], [-3.24, 6.18, 22.56], [-1.77, 5.53, 21.37], [-1.97, 7.22, 20.37], [-6.0, 5.85, 31.36], [-4.72, 6.86, 29.15], [-4.54, 5.2, 28.02], [-6.01, 5.87, 26.87], [-4.73, 6.89, 24.71], [-6.01, 5.86, 22.56], [-4.53, 5.19, 21.38], [-4.7, 6.87, 20.36], [-8.76, 5.52, 31.36], [-7.48, 6.53, 29.15], [-7.3, 4.86, 28.02], [-8.77, 5.53, 26.87], [-7.5, 6.55, 24.71], [-8.78, 5.53, 22.57], [-7.31, 4.84, 21.42], [-7.49, 6.51, 20.39], [-1.03, 11.51, 31.36], [-10.24, 6.19, 29.15], [0.43, 10.86, 28.02], [-1.04, 11.53, 26.87], [-10.26, 6.22, 24.71], [-1.05, 11.52, 22.56], [0.42, 10.84, 21.43], [0.22, 12.48, 20.31], [0.63, 9.18, 31.36], [1.91, 10.19, 29.15], [2.09, 8.53, 28.02], [0.61, 9.2, 26.87], [1.89, 10.22, 24.71], [0.61, 9.18, 22.55], [2.09, 8.53, 21.42], [1.86, 10.21, 20.29], [-2.14, 8.85, 31.36], [-0.85, 9.86, 29.15], [-0.67, 8.2, 28.02], [-2.15, 8.87, 26.87], [-0.87, 9.89, 24.71], [-2.15, 8.88, 22.56], [-0.68, 8.21, 21.43], [-0.86, 9.88, 20.26], [-4.9, 8.51, 31.36], [-3.62, 9.52, 29.15], [-3.43, 7.86, 28.02], [-4.91, 8.53, 26.87], [-3.63, 9.55, 24.71], [-4.93, 8.57, 22.54], [-3.45, 7.89, 21.45], [-3.58, 9.54, 20.25], [2.83, 1.85, 31.36], [4.12, 2.86, 29.15], [-6.2, 7.53, 28.02], [2.82, 1.87, 26.87], [4.1, 2.89, 24.71], [2.81, 1.91, 22.53], [-6.2, 7.55, 21.41], [4.14, 2.86, 20.22], [0.07, 1.52, 31.36], [1.35, 2.53, 29.15], [-8.96, 7.2, 28.02], [0.06, 1.54, 26.87], [1.34, 2.56, 24.71], [0.08, 1.56, 22.55], [-8.98, 7.2, 21.4], [1.34, 2.51, 20.21], [7.8, 7.52, 31.36], [-1.41, 2.19, 29.15], [9.27, 6.86, 28.02], [7.79, 7.53, 26.87], [-1.42, 2.22, 24.71], [7.79, 7.52, 22.59], [9.27, 6.84, 21.45], [-1.43, 2.16, 20.38], [6.7, 4.85, 31.36], [7.98, 5.86, 29.15], [-2.33, 10.53, 28.02], [6.69, 4.87, 26.87], [7.97, 5.89, 24.71], [6.67, 4.86, 22.53], [-2.33, 10.52, 21.41], [8.0, 5.82, 20.29], [3.94, 4.52, 31.36], [5.22, 5.53, 29.15], [5.4, 3.86, 28.02], [3.93, 4.54, 26.87], [5.21, 5.55, 24.71], [3.9, 4.53, 22.48], [5.41, 3.86, 21.34], [5.25, 5.52, 20.23], [1.18, 4.18, 31.36], [2.46, 5.19, 29.15], [2.64, 3.53, 28.02], [1.16, 4.2, 26.87], [2.44, 5.22, 24.71], [1.19, 4.22, 22.47], [2.64, 3.53, 21.28], [2.47, 5.18, 20.12]], "relaxed_positions_A": [[-4.37, 9.96, 7.04], [-6.12, 6.77, 7.61], [4.37, 4.3, 8.99], [-4.37, 8.34, 9.19], [6.11, 5.86, 10.54], [4.37, 2.67, 11.14], [4.35, 6.39, 14.1], [-4.39, 9.68, 14.59], [6.01, 5.76, 16.08], [-6.09, 8.13, 16.12], [4.43, 4.28, 17.85], [-4.38, 7.38, 18.02], [-0.87, 9.96, 7.04], [-2.62, 6.77, 7.61], [-2.62, 10.63, 8.99], [-0.88, 8.34, 9.19], [9.61, 5.86, 10.54], [-2.62, 9.0, 11.14], [7.9, 6.31, 14.19], [-0.84, 9.61, 14.7], [-0.71, 12.07, 16.06], [-2.77, 8.14, 16.1], [-2.54, 10.6, 17.97], [-0.94, 7.45, 18.02], [2.62, 3.63, 7.04], [-9.62, 6.77, 7.61], [0.88, 4.3, 8.99], [2.62, 2.01, 9.19], [2.62, 5.86, 10.54], [0.87, 2.67, 11.14], [0.92, 6.39, 14.12], [2.65, 3.32, 14.63], [2.64, 5.72, 16.09], [0.96, 1.8, 16.18], [0.87, 4.22, 17.79], [-7.76, 7.43, 18.07], [2.62, 9.96, 7.04], [0.87, 6.77, 7.61], [0.88, 10.63, 8.99], [2.62, 8.34, 9.19], [-7.88, 5.86, 10.54], [0.87, 9.0, 11.14], [-9.59, 6.44, 14.07], [2.6, 9.63, 14.58], [-7.81, 5.78, 15.97], [0.96, 8.08, 16.2], [0.99, 10.52, 17.69], [2.59, 7.38, 18.16], [-4.37, 3.63, 7.04], [4.37, 6.77, 7.61], [-6.12, 4.3, 8.99], [6.12, 8.34, 9.19], [-4.38, 5.86, 10.54], [4.37, 9.0, 11.14], [-6.08, 6.42, 14.03], [-4.32, 3.17, 14.68], [-4.31, 5.73, 15.94], [4.2, 8.09, 16.15], [-6.11, 4.21, 17.55], [6.16, 7.58, 17.95], [-0.87, 3.63, 7.04], [7.87, 6.77, 7.61], [-2.62, 4.3, 8.99], [-0.88, 2.01, 9.19], [-0.88, 5.86, 10.54], [-2.62, 2.67, 11.14], [-2.58, 6.44, 14.03], [-0.8, 3.31, 14.6], [-0.9, 5.75, 16.01], [-2.34, 1.75, 16.16], [-2.62, 4.22, 17.62], [-0.73, 1.03, 18.15], [5.02, 7.2, 31.41], [6.3, 8.21, 29.2], [6.48, 6.55, 28.06], [5.0, 7.22, 26.91], [6.28, 8.24, 24.76], [5.01, 7.2, 22.61], [6.48, 6.52, 21.46], [6.3, 8.16, 20.43], [-1.61, 3.87, 31.41], [-0.33, 4.88, 29.2], [-0.15, 3.22, 28.06], [-1.62, 3.89, 26.91], [-0.34, 4.91, 24.76], [-1.6, 3.89, 22.58], [-0.12, 3.22, 21.4], [-0.3, 4.86, 20.26], [-4.37, 3.54, 31.41], [-3.09, 4.55, 29.2], [-2.91, 2.89, 28.06], [-4.38, 3.56, 26.91], [-3.1, 4.58, 24.76], [-4.37, 3.56, 22.6], [-2.9, 2.88, 21.46], [-3.07, 4.5, 20.32], [3.36, 9.54, 31.41], [-5.85, 4.21, 29.2], [4.82, 8.88, 28.06], [3.35, 9.55, 26.91], [-5.87, 4.24, 24.76], [3.35, 9.55, 22.61], [4.83, 8.88, 21.47], [-5.86, 4.2, 20.33], [2.25, 6.87, 31.41], [3.54, 7.88, 29.2], [3.72, 6.22, 28.06], [2.24, 6.89, 26.91], [3.52, 7.91, 24.76], [2.24, 6.85, 22.57], [3.73, 6.18, 21.42], [3.54, 7.87, 20.44], [-0.51, 6.54, 31.41], [0.77, 7.55, 29.2], [0.96, 5.89, 28.06], [-0.52, 6.56, 26.91], [0.76, 7.58, 24.76], [-0.5, 6.54, 22.57], [0.98, 5.86, 21.36], [0.78, 7.53, 20.29], [-3.27, 6.2, 31.41], [-1.99, 7.21, 29.2], [-1.81, 5.55, 28.06], [-3.28, 6.22, 26.91], [-2.0, 7.24, 24.76], [-3.27, 6.2, 22.61], [-1.78, 5.52, 21.42], [-1.99, 7.19, 20.39], [-6.03, 5.87, 31.41], [-4.75, 6.88, 29.2], [-4.57, 5.22, 28.06], [-6.04, 5.89, 26.91], [-4.76, 6.91, 24.76], [-6.03, 5.86, 22.61], [-4.56, 5.18, 21.43], [-4.74, 6.86, 20.45], [-8.79, 5.54, 31.41], [-7.51, 6.55, 29.2], [-7.33, 4.89, 28.06], [-8.8, 5.56, 26.91], [-7.52, 6.58, 24.76], [-8.8, 5.53, 22.61], [-7.33, 4.85, 21.45], [-7.5, 6.53, 20.43], [-1.06, 11.54, 31.41], [-10.27, 6.21, 29.2], [0.4, 10.88, 28.06], [-1.07, 11.55, 26.91], [-10.28, 6.24, 24.76], [-1.07, 11.53, 22.59], [0.4, 10.85, 21.45], [0.23, 12.5, 20.38], [0.6, 9.2, 31.41], [1.88, 10.21, 29.2], [2.06, 8.55, 28.06], [0.59, 9.22, 26.91], [1.86, 10.24, 24.76], [0.58, 9.2, 22.58], [2.05, 8.54, 21.46], [1.85, 10.2, 20.33], [-2.16, 8.87, 31.41], [-0.88, 9.88, 29.2], [-0.7, 8.22, 28.06], [-2.18, 8.89, 26.91], [-0.9, 9.91, 24.76], [-2.17, 8.89, 22.6], [-0.7, 8.2, 21.44], [-0.89, 9.85, 20.3], [-4.92, 8.54, 31.41], [-3.64, 9.55, 29.2], [-3.46, 7.88, 28.06], [-4.94, 8.56, 26.91], [-3.66, 9.57, 24.76], [-4.94, 8.57, 22.6], [-3.46, 7.88, 21.49], [-3.63, 9.51, 20.32], [2.81, 1.87, 31.41], [4.09, 2.88, 29.2], [-6.22, 7.55, 28.06], [2.79, 1.89, 26.91], [4.07, 2.91, 24.76], [2.79, 1.91, 22.58], [-6.23, 7.56, 21.48], [4.1, 2.85, 20.26], [0.05, 1.54, 31.41], [1.33, 2.55, 29.2], [-8.98, 7.22, 28.06], [0.03, 1.56, 26.91], [1.31, 2.58, 24.76], [0.04, 1.57, 22.6], [-8.99, 7.22, 21.46], [1.33, 2.51, 20.25], [7.78, 7.54, 31.41], [-1.43, 2.22, 29.2], [9.24, 6.88, 28.06], [7.76, 7.56, 26.91], [-1.45, 2.24, 24.76], [7.78, 7.54, 22.61], [9.25, 6.86, 21.47], [-1.43, 2.19, 20.39], [6.67, 4.87, 31.41], [7.95, 5.88, 29.2], [-2.36, 10.55, 28.06], [6.66, 4.89, 26.91], [7.94, 5.91, 24.76], [6.65, 4.87, 22.58], [-2.36, 10.52, 21.44], [7.97, 5.84, 20.33], [3.91, 4.54, 31.41], [5.19, 5.55, 29.2], [5.37, 3.89, 28.06], [3.9, 4.56, 26.91], [5.18, 5.58, 24.76], [3.88, 4.54, 22.54], [5.37, 3.87, 21.4], [5.2, 5.53, 20.29], [1.15, 4.2, 31.41], [2.43, 5.21, 29.2], [2.61, 3.55, 28.06], [1.14, 4.22, 26.91], [2.42, 5.24, 24.76], [1.16, 4.23, 22.53], [2.62, 3.54, 21.34], [2.46, 5.2, 20.14]], "largest_force_eV_per_A": 0.074}, "notes_on_the_results": {"warnings": ["MoTe₂ has few states at its Fermi level, which its faces, strain or doping can therefore move, and it's calculated without spin–orbit coupling."]}, "run_times": ["structure search with the learned potential PET-MAD and D3 (224 atoms): 325 s on 16 vCPUs (Intel Xeon).", "r²SCAN+rVV10 relaxation of a slab in our DFT code, 5 runs (72 to 224 atoms): 80 to 2,419 s each on 16 vCPUs (AMD EPYC, Intel Xeon).", "r²SCAN+rVV10 single point of a slab in our DFT code, 2 runs (224 atoms): 551 to 611 s each on 60 vCPUs (Intel Xeon).", "r²SCAN+rVV10 single point of a slab in our DFT code, 3 runs (72 to 152 atoms): 172 to 491 s each on 16 vCPUs (Intel Xeon)."]}